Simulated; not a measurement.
{"formula": "Ni9AlGe2", "space_group": "P4/mmm", "property": "orbital make-up of the electronic states", "method": {"name": "r²SCAN, with Löwdin's projections of the states", "program": "our DFT code", "known_error": "In our tests on 61 crystals, our DFT code and VASP agreed within 0.05 eV on a centre and 1 point on a share nine times in ten, but another choice of orbitals often changes a share by 10 to 60% of itself, and typically moves a centre by 0.1 eV, or by 0.3 for an early metal's d and 0.7 for a metal's p."}, "notes": ["Our DFT code projects the states on free atoms' orbitals, made orthogonal by Löwdin's method, and our own script averages over energy, so counts and shares are approximate.", "A shell's centre is the mean energy of the middle 80% of its filled states, over all its element's atoms, and its marks are the means around their 10% and 90% points. Its count includes its share of the bonds, so a formally empty shell has one too.", "Energies are from the Fermi level, and states are counted down to −12 eV, or −17 for Al 3p, Ge 4s and Ge 4p. A shell may have gaps between its marks, so its centre is a mean and needn't be a level. Weight in a distant band can pull a mark far out, and the centre too.", "Densities of states are of both spins, and are converged to about 5%, except beside narrow peaks and in dips. Those at the Fermi level are averaged over about 0.1 eV, so beside a steep edge they take in its tail.", "The rest of the states lies in shells that aren't named, such as most elements' outer s, or in no orbital, as between the atoms. Most metals' empty p shells aren't projected on, so their neighbours' counts and shares take in part of that weight."], "caution": "The crystal's structure or ground state is in some doubt; see the notes after the results.", "values": {"filled_shells": {"Ni 3d": {"electrons_per_atom": 8.9, "centre_eV": -2.03, "lower_mark_eV": -4.0, "upper_mark_eV": -0.7}, "Al 3p": {"electrons_per_atom": 2.4, "centre_eV": -4.36, "lower_mark_eV": -7.5, "upper_mark_eV": -1.8}, "Ge 4s": {"electrons_per_atom": 1.5, "centre_eV": -9.74, "lower_mark_eV": -11.8, "upper_mark_eV": -3.0}, "Ge 4p": {"electrons_per_atom": 3.0, "centre_eV": -4.96, "lower_mark_eV": -7.4, "upper_mark_eV": -2.3}}, "states_at_the_fermi_level_per_eV_per_atom": 0.58, "mean_states_per_eV_per_atom_in_ranges_from_the_fermi_level": {"−1.5 to 0 eV": 1.97, "−0.3 to 0 eV": 0.61, "0 to 0.3 eV": 0.47, "0 to 1.5 eV": 0.44}, "shares_at_the_fermi_level_percent": {"Ni 3d": 93, "Ge 4p": 2, "Al 3p": 1, "the rest": 3}, "states_at_the_fermi_level_per_eV_per_atom_of_its_element": {"Ni 3d": 0.73, "Al 3p": 0.05, "Ge 4s": 0.016, "Ge 4p": 0.073}}, "structure": {"cell": {"a": 3.529, "c": 10.603}, "sites": [["Ni", "1a", 0, 0, 0], ["Ni", "2e", 0, 0.5, 0.5], ["Ni", "2g", 0, 0, 0.3341], ["Ni", "4i", 0, 0.5, 0.1664], ["Al", "1c", 0.5, 0.5, 0], ["Ge", "2h", 0.5, 0.5, 0.3319]], "relaxed_in": "r²SCAN", "starting_structure": "a calculated one from the Alexandria database"}, "ground_state": {"method": "r²SCAN", "program": "our DFT code", "energy_above_hull_meV_per_atom": 0, "magnetic_order": "ferromagnetic", "kind_of_order_is_decided_in_this_method": false}, "notes_on_the_results": {"notes": ["Within 1.5 eV of the Fermi level the density of states, per eV and atom and averaged over about 0.1 eV, is highest (3.28) at −1.35 eV. It stays above half of that from −1.63 to −0.68 eV, which reaches beyond those 1.5 eV. Within 1.5 eV of the Fermi level it is lowest (0.31) at +0.40 eV.", "The remaining notes are on the crystal's structure and ground state.", "The magnetic order is undecided, since the lowest states are too close to rank with confidence. DFT often gives a metal weak moments that the real one lacks, so this one's may not be real."]}, "run_times": {"this_property": ["Our DFT code, r²SCAN single point with density of states (12 atoms, 400 k-points, 2,527-point k-mesh for the density of states, spin-polarised): 56 s on 16 vCPUs (AMD EPYC)."]}}